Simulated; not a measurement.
{"what": "The passage of one Au atom through monolayer 1H-MoS₂ with two S vacancies, one in each face and as close as they can be.", "series": ["Metals through monolayer 1H-MoS₂ with two S vacancies, one in each face and as close as they can be (the metal changes)", "Au through monolayer 1H-MoS₂ with two S vacancies, one in each face and as close as they can be, under biaxial tension (the strain changes)", "Au through openings in monolayer 1H-MoS₂ (the opening changes)", "Au through sheets with two chalcogen vacancies, one in each face and as close as they can be (the sheet changes)"], "method": "Plane-wave PAW DFT in our DFT code, with a smooth cutoff about 450 eV, Gaussian smearing of 0.01 eV, a dipole correction and a search for lower electronic states at each minimum and top. Structures, and every value that names no other method, are from r²SCAN+rVV10 on Γ alone, at its own lattice constant. The values of HSE06+rVV10, rev-vdW-DF2, RPBE are single points at those structures, and not their own minima or saddles. HSE06's rVV10 has our DFT code's own fitted damping. RPBE has no dispersion. Each value under energies includes the change that r²SCAN+rVV10 gave on a Γ-centred 3×3 k-mesh. The periodic cell is neutral, with one guest, and the sheet free-standing, with no substrate, metal film or field. Energies are static, with no zero-point or thermal terms, and with collinear spin and no spin–orbit coupling.", "search": "The learned potential PET-MAD-S 1.6 proposed the structures: it dropped the atom on up to ten spots of each face (or of one, where they're alike) and put it at 16 random places in the sheet, all within 2.4 Å of the defect's middle, and relaxed 9 ways through, of which 2 had their minima relaxed in DFT. The minima and tops given here were then relaxed in r²SCAN+rVV10, with every atom free and the cell fixed, the tops by a climbing elastic band. The atom was also dropped into the widest channel in r²SCAN+rVV10 itself. The path is the lowest over all those hops, which may be joined through copies by symmetry. Hops that looked far lower than the highest weren't climbed. No path was tried on which the atom stays behind in place of one of the sheet's, so a lower route may exist.", "lab_check": "The barriers are unchecked, as we found no measured one for a metal's passage through a known opening. Against related measurements, mostly on supported sheets or bulk crystals, r²SCAN+rVV10 missed two of our marks. Taking a top under the free atom's energy plus 0.3 eV as passable, it gave 4 of 5 reported outcomes (3 of them inferred with DFT's help), but not the only one that was blocked, Au at bilayer silica. For K on graphene it gave a binding 46% (0.46 eV) stronger, and a height just over 7% lower, than those on graphite, against marks of 25% and 7%. It met our marks on 6 bond lengths in graphene's holes (1.2% off on average; 4 are EXAFS fits of N-doped carbon powders) and on adatoms' sites and magnetism (5 of 6 right, but not Co's site).", "known_errors": "The search can miss a lower path or minimum. A second one, with other random starts and twice the effort, moved 5 of 58 random cases' barriers by over 0.1 eV: one down by 0.4 eV (53%), and four up by 8 to 14%. Another learned potential led DFT to a barrier over 0.1 eV lower in 2 of 27 (by 4 to 5%), and to such a deeper minimum in 1 of 28 (by 7% of its binding). Cells about twice as large moved 10 barriers by 0.05 eV on average (1.5% of their mean, but 45% of the smallest), and their binding energies by up to 7%, though the cases that depend most on the k-mesh weren't among them. In 4 cases VASP, on the same structures, differed by up to 0.02 eV in the barrier (at most 8%) and up to 0.13 eV in the binding energy (29% of that one).", "definitions": "A minimum counts if the guest has pulled none of the sheet's atoms from its place and lies within 3.2 Å of the defect's axis, or else only where no other was found. A landing is the lowest such one that an atom dropped from that side relaxed into, which can lie within the sheet, or at which the proposed paths stopped at over 2.1 Å from the middle on that side, if the way from there has the same top. A barrier is the path's top over that landing, so it leaves out the energy to get away again afterwards. The binding energy is the free atom's and the empty sheet's, less that of the deepest minimum that counts, which needn't lie on the path. A height is over the sheet's middle plane, as that lies about the atom. The solid metal is fcc Au.", "empty_sheet": {"cell": "Mo27S52", "unstrained_lattice_constant_A": 3.172, "faces_are_alike": true, "widest_straight_channel_radius_to_the_nuclei_A": 1.73, "cell_moment_muB": {"r²SCAN+rVV10": 0.0, "HSE06+rVV10": 0.0, "rev-vdW-DF2": 0.0, "RPBE": 0.0}, "highest_filled_and_lowest_empty_level_from_the_upper_vacuum_eV": {"r²SCAN+rVV10": [-6.07, -4.88], "HSE06+rVV10": [-6.38, -4.7]}, "about": "This is the lowest form that was found from starts near the plain cut. One whose atoms have hopped to other sites could be lower.", "largest_move_as_the_opening_relaxed_A": 0.18}, "free_atom_moment_muB": {"r²SCAN+rVV10": 1.0, "HSE06+rVV10": 1.0, "rev-vdW-DF2": 1.0, "RPBE": 1.0}, "energies": {"barrier_from_above_eV": {"r²SCAN+rVV10": 3.35, "HSE06+rVV10": 3.09, "rev-vdW-DF2": 3.37, "RPBE": 3.73}, "binding_energy_eV": {"r²SCAN+rVV10": 3.13, "HSE06+rVV10": 3.17, "rev-vdW-DF2": 2.74, "RPBE": 1.78}, "top_over_the_free_atom_eV": {"r²SCAN+rVV10": 0.22, "HSE06+rVV10": -0.09, "rev-vdW-DF2": 0.63, "RPBE": 1.95}, "deepest_minimum_over_the_solid_metal_eV": {"r²SCAN+rVV10": 0.69}, "top_over_the_solid_metal_eV": {"r²SCAN+rVV10": 4.04}, "deepest_minimum_over_an_adatom_on_the_perfect_sheet_eV": {"r²SCAN+rVV10": -2.09, "HSE06+rVV10": -2.37, "rev-vdW-DF2": -1.84, "RPBE": -1.45}, "top_over_an_adatom_on_the_perfect_sheet_eV": {"r²SCAN+rVV10": 1.26, "HSE06+rVV10": 0.71, "rev-vdW-DF2": 1.53, "RPBE": 2.28}}, "agreement": {"barrier_from_above": "The 4 functionals span 0.64 eV (19% of r²SCAN+rVV10's value), and agree on the sign.", "binding_energy": "The 4 functionals span 1.39 eV (44% of r²SCAN+rVV10's value), and agree on the sign.", "top_over_the_free_atom": "The 4 functionals span 2.04 eV (927% of r²SCAN+rVV10's value), and differ in sign."}, "rates": {"about": "log₁₀ of the passages a second of an atom at the upper landing, by Arrhenius's law with an assumed, and not calculated, attempt frequency of 10¹³ per second. It leaves out getting away on the far side, and the atom's leaving by easier ways.", "at_100_C": {"r²SCAN+rVV10": -32.2, "HSE06+rVV10": -28.7, "rev-vdW-DF2": -32.5, "RPBE": -37.4, "spread_in_decades": 8.6}, "at_400_C": {"r²SCAN+rVV10": -12.1, "HSE06+rVV10": -10.1, "rev-vdW-DF2": -12.2, "RPBE": -14.9, "spread_in_decades": 4.8}}, "landing_from_above": {"height_A": 2.12, "nearest_neighbours_A": {"Mo": [2.71, 2.73, 2.73]}, "guest_hirshfeld_moment_muB": 0.03, "guest_bader_charge_e": -0.18, "largest_move_of_a_sheet_atom_A": 0.15, "cell_moment_muB": {"r²SCAN+rVV10": 1.0, "HSE06+rVV10": 1.0, "rev-vdW-DF2": 1.0, "RPBE": 1.0}, "highest_filled_and_lowest_empty_level_from_the_upper_vacuum_eV": {"r²SCAN+rVV10": [-5.1, -4.57], "HSE06+rVV10": [-5.51, -4.4]}}, "top_of_the_path": {"height_A": -0.0, "nearest_neighbours_A": {"Mo": [2.45, 2.45, 2.55]}, "guest_hirshfeld_moment_muB": 0.12, "guest_bader_charge_e": -0.58, "sheet_bonds_made": ["Mo–S from 4.14 to 2.56 Å", "Mo–S from 4.14 to 2.56 Å"], "largest_move_of_a_sheet_atom_A": 1.56, "cell_moment_muB": {"r²SCAN+rVV10": 1.0, "HSE06+rVV10": 1.0, "rev-vdW-DF2": 1.0, "RPBE": 1.0}, "highest_filled_and_lowest_empty_level_from_the_upper_vacuum_eV": {"r²SCAN+rVV10": [-5.58, -4.97], "HSE06+rVV10": [-5.93, -4.82]}, "energy_of_bending_the_sheet_alone_eV": 4.82}, "path": {"about": "From above to below, in r²SCAN+rVV10, without the finer mesh. Energies count from the landing from above, and the images' include the smearing's entropy.", "steps": [{"minimum_eV": 0.0, "height_A": 2.12, "nearest_neighbours_A": {"Mo": [2.71, 2.73, 2.73]}}, {"hop": "climbed", "top_eV": 3.35, "images_height_A": [2.12, 1.81, 1.54, 0.78, -0.0, -0.99, -1.54, -1.8, -2.12], "images_eV": [0.0, 1.29, 2.9, 2.86, 3.35, 2.73, 2.9, 1.48, 0.0], "images_cell_moment_muB": [1.0, 1.0, 1.0, 1.0, 1.0, 1.0, 1.0, 1.0, 1.0], "its_dips_relaxed": [{"minimum_eV": 2.67, "height_A": -1.22, "nearest_neighbours_A": {"Mo": [2.6, 2.6, 2.66]}}]}, {"minimum_eV": 0.0, "height_A": -2.12, "nearest_neighbours_A": {"Mo": [2.71, 2.73, 2.73]}}], "crosses_this_far_from_the_axis_A": 0.7, "higher_paths_tops_eV": [3.85]}, "structures": {"about": "Cartesian positions in Å, from r²SCAN+rVV10, of the guest and of 24 of the sheet's atoms about its way.", "cell": [[14.276, 8.242, 0.0], [-14.276, 8.242, 0.0], [0.0, 0.0, 17.0]], "empty": ["Mo 3.12 -1.80 0.00", "Mo 1.43 0.82 0.00", "S 3.05 0.02 1.55", "S 3.05 0.02 -1.55", "Mo 4.71 0.92 0.00", "Mo -1.43 0.82 0.00", "Mo -3.15 3.62 0.00", "S -1.54 2.63 1.55", "S -1.54 2.63 -1.55", "Mo 0.00 3.60 0.00", "S 1.54 2.63 1.55", "S 1.54 2.63 -1.55", "Mo 3.15 3.62 0.00", "Mo -1.56 -4.54 0.00", "Mo -3.12 -1.80 0.00", "S -1.51 -2.65 1.55", "S -1.51 -2.65 -1.55", "Mo 1.56 -4.54 0.00", "Mo 0.00 -1.65 0.00", "S 1.51 -2.65 1.55", "S 1.51 -2.65 -1.55", "Mo -4.71 0.92 0.00", "S -3.05 0.02 1.55", "S -3.05 0.02 -1.55"], "landing_from_above": ["Au 0.00 0.02 2.15", "Mo 3.15 -1.81 0.02", "Mo 1.56 0.82 0.07", "S 3.17 0.01 1.60", "S 3.09 0.00 -1.54", "Mo 4.75 0.91 0.00", "Mo -1.56 0.83 0.07", "Mo -3.17 3.64 0.00", "S -1.58 2.70 1.57", "S -1.55 2.63 -1.52", "Mo 0.00 3.62 0.02", "S 1.58 2.70 1.57", "S 1.55 2.63 -1.52", "Mo 3.17 3.64 0.00", "Mo -1.57 -4.55 0.00", "Mo -3.15 -1.81 0.03", "S -1.55 -2.70 1.58", "S -1.52 -2.64 -1.53", "Mo 1.57 -4.55 0.00", "Mo 0.00 -1.70 0.05", "S 1.55 -2.70 1.58", "S 1.52 -2.64 -1.53", "Mo -4.75 0.91 0.00", "S -3.17 0.01 1.60", "S -3.10 0.01 -1.54"], "top_of_the_path": ["Au -0.56 0.33 0.00", "Mo 3.16 -1.82 0.00", "Mo 1.80 1.00 0.00", "S 3.20 -0.01 1.59", "S 3.20 -0.01 -1.59", "Mo 4.80 0.86 0.00", "Mo -2.77 1.60 0.00", "Mo -3.07 4.05 0.00", "S -1.57 2.93 1.59", "S -1.57 2.93 -1.59", "Mo 0.10 3.68 0.00", "S 1.64 2.75 1.59", "S 1.64 2.75 -1.59", "Mo 3.20 3.67 0.00", "Mo -1.57 -4.61 0.00", "Mo -3.14 -1.92 0.00", "S -1.57 -2.79 1.59", "S -1.57 -2.79 -1.59", "Mo 1.66 -4.59 0.00", "Mo 0.04 -2.05 0.00", "S 1.61 -2.77 1.59", "S 1.61 -2.77 -1.59", "Mo -5.04 0.63 0.00", "S -3.32 -0.11 1.59", "S -3.32 -0.11 -1.59"]}, "run_times": ["relaxation with r²SCAN+rVV10 in our DFT code (3 atoms): 6 s on 8 vCPUs (AMD EPYC).", "starting structures, relaxed by the learned potential PET-MAD-S 1.6 (79 atoms): 47 s on 4 vCPUs (AMD EPYC).", "r²SCAN+rVV10 relaxations in our DFT code, with searches for lower electronic states, 18 runs (79 to 80 atoms): 88 to 285 s each on 16 vCPUs (AMD EPYC).", "a search for resting places and paths, by the learned potential PET-MAD-S 1.6 (80 atoms): 1,604 s on 8 vCPUs (AMD EPYC).", "r²SCAN+rVV10 climbing elastic band in our DFT code, with a search for lower electronic states at its top, 2 runs (80 atoms): 951 to 1,619 s each on 16 vCPUs (AMD EPYC).", "single points in our DFT code, with searches for lower electronic states, by r²SCAN+rVV10, rev-vdW-DF2, RPBE, 4 runs (1 to 80 atoms): 32 to 808 s each on 16 vCPUs (AMD EPYC, Intel Xeon).", "HSE06+rVV10 single point in our DFT code, started from r²SCAN+rVV10's, with searches for lower electronic states, 3 runs (1 to 80 atoms): 14 to 54 s each on one H200.", "single points in our DFT code, with searches for lower electronic states, by r²SCAN+rVV10 (79 atoms): 433 s on 16 vCPUs (AMD EPYC).", "HSE06+rVV10 single point in our DFT code, started from r²SCAN+rVV10's, with searches for lower electronic states (79 atoms): 34 s on one H100.", "r²SCAN+rVV10 relaxation of the solid metal in our DFT code (1 atoms): 7 s on 8 vCPUs (AMD EPYC)."]}